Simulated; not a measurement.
{"series": "Capture at the levels of Ir_i in α-quartz SiO₂", "what_changes": "the charge", "about": "These values are gathered from the members' own records, and the series may have further members that aren't given here. A pair of members is compared in the methods that have both. The methods disagree on it if two put it in opposite orders, each by more than any stated margin, and it's otherwise too close to tell if one is within that margin. Signs are counted likewise. A percentage is null where the mean size is within the margin. Agreement between methods doesn't show that they're right.", "quantities": [{"quantity": "the level above the valence band, in eV", "methods_and_checks": ["DFT, in supercells of 120 to 224 sites, with the screened hybrid HSE06, r²SCAN with 1/ε∞ of exact exchange (DD-r²SCAN), the middle-range hybrid HISS and plain r²SCAN. Each has its own band edges and its own curves, along the line between the two charges' minima. A small v is a vacancy. HSE06's levels passed their lab check, missing 55 measured ones, mostly in Si, Ge and GaN, by 0.13 eV on average (10% of the gap), while HISS's and r²SCAN's failed it. HSE06's differences within a host missed by 0.14 eV, nearly their own mean size, its only three in oxides were about 0.4 eV too shallow, and no gate oxide or silicon nitride was checked."], "members": [{"member": "(+3/+2)", "note": "Its own record has further notes. It's outside the gap in r²SCAN.", "HSE06": 0.34, "DD-r²SCAN": 1.65, "HISS": 0.91, "r²SCAN": -0.49}, {"member": "(+2/+1)", "note": "Its own record has further notes.", "HSE06": 2.62, "DD-r²SCAN": 4.1, "HISS": 3.34}, {"member": "(+1/0)", "note": "Its own record has further notes.", "HSE06": 4.02, "DD-r²SCAN": 6.15, "HISS": 5.06, "r²SCAN": 3.02}, {"member": "(0/-1)", "note": "Its own record has further notes.", "HSE06": 5.18, "DD-r²SCAN": 7.3, "HISS": 6.23, "r²SCAN": 4.23}]}, {"quantity": "the mean of the two charges' relaxation energies, in eV", "methods_and_checks": ["DFT, in supercells of 120 to 224 sites, with the screened hybrid HSE06, r²SCAN with 1/ε∞ of exact exchange (DD-r²SCAN), the middle-range hybrid HISS and plain r²SCAN. Each has its own band edges and its own curves, along the line between the two charges' minima. A small v is a vacancy. These missed their lab check: 20 in HSE06, mostly in GaN, were too large by 0.17 eV on average (53% of their mean), as an offset and not a factor, though changes within a host were good to 28%."], "members": [{"member": "(+3/+2)", "note": "Its own record has further notes.", "HSE06": 1.67, "DD-r²SCAN": 1.82, "HISS": 1.79, "r²SCAN": 1.47}, {"member": "(+2/+1)", "note": "Its own record has further notes.", "HSE06": 1.76, "DD-r²SCAN": 1.82, "HISS": 1.85, "r²SCAN": 1.66}, {"member": "(+1/0)", "note": "Its own record has further notes.", "HSE06": 1.88, "DD-r²SCAN": 2.04, "r²SCAN": 1.79}, {"member": "(0/-1)", "note": "Its own record has further notes.", "HSE06": 1.3, "DD-r²SCAN": 1.34, "HISS": 1.33, "r²SCAN": 1.28}]}, {"quantity": "the classical barrier to capturing an electron, in eV, where the level is in the gap and the curves give one under 2.5", "methods_and_checks": ["DFT, in supercells of 120 to 224 sites, with the screened hybrid HSE06, r²SCAN with 1/ε∞ of exact exchange (DD-r²SCAN), the middle-range hybrid HISS and plain r²SCAN. Each has its own band edges and its own curves, along the line between the two charges' minima. A small v is a vacancy. These missed their lab check: half of 16 in HSE06 were 0.12 to 2.3 eV where the measured activation energy is under 0.09, so a high one doesn't show that the real capture is slow."], "members": [{"member": "(+3/+2)", "note": "Its own record has further notes. HSE06's is over 2.5."}, {"member": "(+2/+1)", "note": "Its own record has further notes. HSE06's is over 2.5. r²SCAN's rests on an extended curve."}, {"member": "(+1/0)", "note": "Its own record has further notes. HISS's rests on an extended curve."}, {"member": "(0/-1)", "note": "Its own record has further notes."}]}, {"quantity": "the classical barrier to capturing a hole, in eV, where the level is in the gap and the curves give one under 2.5", "methods_and_checks": ["DFT, in supercells of 120 to 224 sites, with the screened hybrid HSE06, r²SCAN with 1/ε∞ of exact exchange (DD-r²SCAN), the middle-range hybrid HISS and plain r²SCAN. Each has its own band edges and its own curves, along the line between the two charges' minima. A small v is a vacancy. These missed their lab check: half of 16 in HSE06 were 0.12 to 2.3 eV where the measured activation energy is under 0.09, so a high one doesn't show that the real capture is slow."], "members": [{"member": "(+3/+2)", "note": "Its own record has further notes.", "DD-r²SCAN": 0.0}, {"member": "(+2/+1)", "note": "Its own record has further notes.", "r²SCAN": 0.03}, {"member": "(+1/0)", "note": "Its own record has further notes. HSE06's rests on an extended curve."}, {"member": "(0/-1)", "note": "Its own record has further notes. HSE06's is over 2.5."}]}]}